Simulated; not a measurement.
{"formula": "Au2O3", "space_group": "Fdd2", "property": "point defect", "of": {"defect": "S on O's site", "site": ["O", "16b", 0.0188, 0.3321, 0.1348]}, "method": {"name": "r²SCAN supercell at one k-point, searched from several starting structures in PBEsol, corrected for its size, and set against HSE06's band edges", "program": "VASP 6.6.1, with our DFT code for the band edges and the permittivity, and pydefect 0.10.1 for the correction", "known_error": "This sort of defect wasn't checked systematically, but donors' levels deeper than 0.1 eV were 0.4 eV from measured ones on average, and anion vacancies' 0.6 eV; formation energies were 0.5 eV off for Schottky and Frenkel pairs, nearly all in halides, and a like calculation of neutral oxygen vacancies was 0.8 eV off."}, "notes": ["An electron that might trap itself beside it wasn't sought. Only the nearest neighbours are listed, so longer bonds may be left out. HSE06 often makes so wide a gap too narrow, by a few tenths of an eV or, in the widest, by over 2 eV, so levels may lie further from one edge or both than is given, and one just inside the true gap may be missed. The edges' error also passes into the formation energies of charged states, and of those with a shallow or localised carrier.", "The remaining notes are on the crystal's structure and ground state.", "In our tests on compounds of Rh, Ir, Pd, Pt or Au with oxygen or a halogen, the gap in r²SCAN was typically 30 to 50% narrower than HSE06's, which may itself be too wide."], "caution": "Some of these results are doubtful; see the notes after them.", "values": {"host_band_gap_eV": 2.52, "stable_charges": [0], "transition_levels": [], "formation_energy_with_fermi_level_at_valence_band_top_eV": {"0": 5.06}, "formation_energy_with_fermi_level_in_mid_gap_eV": 5.06, "growth_for_these_energies": {"chemical_potentials_from_elements_at_0_K_eV": {"S": -4.59, "O": -0.24}, "in_equilibrium_with": ["elemental Au", "solid AuSO₄ from the Materials Project"]}}, "structure": {"cell": {"a": 10.539, "b": 12.871, "c": 3.907}, "sites": [["Au", "16b", 0.1168, 0.2045, 0], ["O", "8a", 0, 0, 0.0648], ["O", "16b", 0.0188, 0.3321, 0.1348]], "relaxed_in": "r²SCAN", "starting_structure": "a measured one from the Crystallography Open Database"}, "ground_state": {"method": "r²SCAN", "program": "our DFT code", "energy_above_hull_meV_per_atom": 0, "magnetic_order": "none"}, "notes_on_the_results": {"notes": ["Charges from +2 to −2 were calculated, in a supercell of 80 atoms whose images lie 10.5 Å apart. There, at one mean-value k-point, away from Γ, VASP relaxed 16 defect structures with PBEsol, and then, with r²SCAN, the best at each charge that the defect held. A relaxation stops, often at its first step in the second functional, once it is predicted to gain under 4 meV more in the first or 8 meV in the second, and that gain is counted. One that runs out of steps may have up to 50 meV left. The size correction (after Kumagai and Oba) uses a static permittivity of 6.1 to 11.2 by axis. Of two sites it is on the one that is lowest at a charge of 0, by 0.34 eV in PBEsol. Its other charges were started only there, and on another site its levels may differ.", "Aligned by the mean electrostatic potential, HSE06's valence-band top lies 0.88 eV below r²SCAN's, and its conduction-band bottom 0.39 eV above r²SCAN's, whose gap is 1.25 eV with the supercell's settings. These values leave out spin–orbit coupling, which narrows the ground state's gap by 0.02 eV. Unless it is said below, a deep level stays put while those edges move, so its depth changes by that edge's shift.", "The defect is neutral at every Fermi level, with no level in the gap.", "At a charge of 0, it has 3 Au at 2.23 to 2.28 Å, where O had 3 Au at 2.01 to 2.07 Å, and lies 0.3 Å off the site.", "By these energies the crystal can't form from O₂ at 1000 K and 1 bar (−1.10 eV for O), so the growth that needs the least of that gas is taken, whether or not it is the best."]}, "run_times": {"this_property": ["Our DFT code, r²SCAN single point (10 atoms, 81 k-points): 7 s on 4 vCPUs (AMD EPYC).", "Our DFT code, HSE06 single point with band energies (10 atoms, 162 k-points, bands at 3 k-points): 98 s on 16 vCPUs (AMD EPYC).", "Our DFT code, r²SCAN single point with band energies (10 atoms, 192 k-points, bands at 4 k-points): 13 s on 4 vCPUs (AMD EPYC).", "Our DFT code, r²SCAN DFPT Γ-point phonons, permittivity and Born charges with their ground state (10 atoms, 160 k-points, further k-points of its own for the field's response): 37 s on 16 vCPUs (AMD EPYC).", "pydefect, finite-size charge corrections, 12 runs: 2 to 3 s each on 4 vCPUs (AMD EPYC), summing to 30 s.", "Its runs, timed or not, include those on the perfect crystal, and any on an element, but not those behind its hull of competing phases."]}}